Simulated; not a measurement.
{"formula": "Hf3MnAl3Si2", "space_group": "P-62m", "property": "magnetic ground state among collinear orders", "method": {"name": "r²SCAN", "program": "dft", "known_error": "On metals of V to Ni other than oxides and halides in our tests, it told rightly whether a magnet has a net moment or is an antiferromagnet in 82 of 96, made strong magnets' net moments 14% too large on average, and gave moments to 13 of 22 that have no magnetic order. Its competing phases and elements may have used any of our builds. Put on one zero, their energies agreed within 0.13 meV per atom in nine of ten, but about one magnetic run in fifty ended in another state."}, "notes": ["The moments are spins alone, and a site's is that within a sphere whose radius is about 0.4 of its atom's shortest bond.", "The values with spin–orbit coupling rest on a further run, with no atom moved and the spins started along c. All the others leave it out.", "Plain r²SCAN's moments in the antiferromagnetic metals that we tested were about right where the measured ones are large, but 1 to 2 μB too high where those are about 2 μB or less. Plain r²SCAN also gives moments, small or large, to many metals that have no magnetic order."], "structure": {"cell": {"a": 6.539, "c": 3.947}, "sites": [["Hf", "3f", 0.4144, 0, 0], ["Mn", "1a", 0, 0, 0], ["Al", "3g", 0.7638, 0, 0.5], ["Si", "2d", "1/3", "2/3", 0.5]], "relaxed_in": "r²SCAN", "starting_structure": "a calculated one from the Alexandria database"}, "values": {"magnetic_order": "antiferromagnetic", "kind_of_order_is_decided_in_this_method": true, "net_moment_μB_per_formula_unit": 0.0, "site_moments_μB": {"Hf": [0.09, -0.09], "Mn": [1.91, -1.91]}, "with_spin_orbit": {"sizes_of_spin_moments_μB": {"Mn": 1.91}}, "without_it_on_the_same_k_points": {"sizes_of_spin_moments_μB": {"Mn": 1.89}}}, "ground_state": {"method": "r²SCAN", "program": "dft", "energy_above_hull_meV_per_atom": 94}, "notes_on_the_results": {"notes": ["Spins are opposed in all of the Mn–Mn pairs at 3.95 Å. The spins form alternating (101) layers, 3.2 Å apart.", "This is the lowest state found from six collinear starts. With the two compared states relaxed and with the full k-points, this state lies 39 meV per Mn below parallel spins.", "Spin–orbit coupling takes the ground state's density of states at the Fermi level from 0.39 to 0.48 per eV per atom."]}}